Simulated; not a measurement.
{"material": "amorphous Si₆₂Al₃₈ oxynitride with 56% N", "family": "silicate glasses and oxynitrides", "design": {"base": "Al", "second": "Si", "second_percent": 62, "third": null, "third_percent": 0, "fourth": null, "fourth_percent": 0, "nitrogen": 56}, "nominal_atomic_percent": {"Al": 15.74, "N": 32.8, "O": 25.77, "Si": 25.68}, "method": "One cell of this glass, which learned potentials quenched from the melt and DFT then relaxed. One cell's values scatter about the glass's. Springs kept the hot anions from pairing. So fast a quench leaves more disorder than a real glass has, and the composition may really crystallise or unmix. VASP then calculated the cells in r²SCAN+rVV10 at one k-point, without spin. A cell counts as relaxed if no force is over 0.15 eV/Å. A learned potential proposes how the ions follow a strain or a field, and directions in which it slides are pinned. That can leave one cell's modulus a fifth too high. The moduli are Voigt's averages, an upper bound. Neighbours are counted within 1.32 times the cation's usual distance to its three nearest anions, and their means are over the cations. The mean bond length averages each kind of bond's median. The formation energy is from the elements' crystals and molecules, whose runs had their own cutoff and k-meshes, with no correction. The electrons' responses are plain r²SCAN's. The spectrum is of independent electrons on a finer mesh, with the empty bands raised by HSE06's shift. Tauc's line is fitted where α is 30,000 to 200,000 per cm, and no gap is given where it ends well below the cells' lowest transitions. The index is at 633 nm, from ε∞ in a finite field, with that spectrum's dispersion.", "check_against_measurements": {"summary": "Against measurements on dense films and bulk glasses of oxides and oxynitrides, this method's mean error, and its root-mean-square error in a change, were: density 1% low and 5% (45 cases); Young's modulus 18% low and 21% (29 cases); index 1% high and 3% (34 cases); dielectric constant κ 3% low and 37% (76 cases); Tauc gap 13% low and 23% (31 cases, and 1 with no value). Over amorphous materials of all sorts, they were 1% high and 2% for 50 bond lengths, and 1% high and 13% for 53 coordination numbers. No formation energy or thermal conductivity was compared.", "properties": {"density": {"bar": "met", "least_change_taken_as_resolved": "12%"}, "Young's modulus": {"bar": "missed, with an error in a change of 21% (23% among films), against a bar of 11% and 64% for predicting no change", "least_change_taken_as_resolved": "26%"}, "refractive index": {"bar": "missed, with an error in a change of 4.1% among films, against a bar of 3.5% and 19% for predicting no change", "least_change_taken_as_resolved": "7%"}, "dielectric constant κ": {"bar": "missed, with an error in a change of 37% (45% among films), against a bar of 15% and 90% for predicting no change", "least_change_taken_as_resolved": "45%"}, "Tauc gap": {"bar": "missed, with an error in a change of 23%, against a bar of 9% and 39% for predicting no change", "least_change_taken_as_resolved": "26%"}, "mean bond length": {"bar": "missed, with an error in a change of 2.7% among films, against a bar of 2% and 22% for predicting no change", "least_change_taken_as_resolved": "4%"}, "mean coordination number": {"bar": "missed, with an error in a change of 13% (15% among films), against a bar of 10% and 69% for predicting no change", "least_change_taken_as_resolved": "17%"}}}, "atoms_in_the_cell": {"Al": 16, "N": 32, "O": 26, "Si": 25}, "density_g_per_cm3": 2.968, "youngs_modulus_gpa": 193.39, "mean_coordination": 4.098, "mean_bond_length_angstrom": 1.765, "formation_energy_ev_per_atom": -1.962, "static_dielectric_constant": 8.11, "refractive_index": 1.848, "tauc_gap_ev": 4.687, "bulk_modulus_gpa": 136.369, "shear_modulus_gpa": 76.521, "electronic_dielectric_constant": 3.338, "hse06_gap_between_levels_at_gamma_ev": 4.089, "failures": [], "structure_from_the_learned_potential": {"cubic_cell_side_angstrom": 10.387, "positions_angstrom": {"Al": [[5.852, 4.664, 6.851], [0.57, 2.823, 6.123], [6.588, 8.204, 6.813], [9.282, 7.615, 1.515], [1.5, 5.799, 7.278], [3.77, 9.963, 7.084], [6.432, 8.174, 2.355], [8.876, 6.782, 7.143], [5.744, 5.423, 4.335], [8.259, 7.167, 4.032], [0.218, 2.084, 1.579], [0.753, 5.086, 4.307], [6.831, 5.169, 2.0], [1.286, 0.732, 7.687], [0.586, 8.288, 9.103], [5.726, 3.71, 9.964]], "N": [[4.036, 5.343, 4.882], [7.147, 10.039, 6.727], [2.108, 8.636, 2.042], [5.766, 6.523, 6.752], [8.245, 7.904, 5.723], [0.851, 8.987, 4.656], [4.248, 0.35, 5.583], [2.934, 6.847, 6.823], [3.383, 0.299, 3.303], [6.798, 4.283, 5.322], [6.581, 7.97, 0.37], [0.655, 2.406, 7.9], [4.06, 8.165, 4.496], [4.248, 3.597, 7.021], [8.291, 8.579, 2.665], [7.869, 10.259, 9.292], [4.101, 2.889, 9.669], [8.817, 4.92, 7.045], [0.762, 0.706, 2.673], [1.308, 3.125, 0.271], [0.486, 4.106, 2.603], [9.253, 5.485, 4.235], [0.286, 7.357, 7.387], [1.35, 1.236, 5.384], [6.669, 6.558, 3.237], [9.43, 8.526, 10.292], [8.939, 0.155, 4.503], [3.179, 3.307, 1.82], [1.588, 4.409, 5.841], [3.529, 2.817, 4.42], [7.952, 3.677, 2.408], [6.14, 9.652, 3.473]], "O": [[5.942, 5.318, 0.431], [4.845, 8.702, 7.681], [2.661, 0.773, 0.693], [8.706, 5.888, 1.493], [9.973, 9.815, 6.752], [9.692, 1.29, 0.364], [2.011, 9.45, 7.156], [5.326, 4.477, 2.818], [7.904, 0.954, 2.181], [2.032, 7.79, 9.873], [5.619, 1.346, 8.146], [7.738, 7.647, 8.3], [8.086, 2.154, 7.758], [6.749, 2.597, 0.365], [9.488, 3.089, 5.214], [2.128, 5.875, 1.264], [9.304, 3.835, 9.453], [1.216, 4.969, 8.752], [4.237, 7.346, 1.138], [0.485, 10.123, 9.053], [0.133, 7.159, 2.628], [3.116, 1.041, 7.969], [6.656, 4.163, 8.473], [5.584, 2.044, 2.622], [4.498, 6.521, 9.124], [1.842, 6.605, 4.244]], "Si": [[4.414, 7.072, 7.591], [8.546, 9.645, 5.904], [7.744, 8.564, 9.665], [4.578, 9.715, 4.198], [3.337, 4.018, 5.618], [2.966, 2.378, 0.4], [2.609, 7.417, 0.931], [9.467, 10.363, 9.924], [3.376, 6.851, 5.129], [8.46, 4.345, 5.413], [4.422, 3.128, 2.987], [1.299, 7.95, 3.392], [7.788, 10.124, 3.25], [0.305, 0.289, 4.287], [7.149, 0.811, 7.97], [0.53, 3.553, 9.113], [1.824, 4.315, 1.51], [3.043, 1.211, 4.726], [8.271, 3.737, 8.2], [2.264, 10.381, 2.114], [5.353, 6.836, 0.06], [7.056, 2.305, 1.916], [0.777, 8.703, 6.362], [9.234, 4.727, 2.596], [4.244, 2.268, 8.089]]}}, "structure_relaxed_by_dft": {"cubic_cell_side_angstrom": 10.378, "positions_angstrom": {"Al": [[5.844, 4.669, 6.851], [0.566, 2.821, 6.116], [6.602, 8.197, 6.839], [9.293, 7.603, 1.519], [1.515, 5.805, 7.271], [3.771, 9.973, 7.118], [6.434, 8.163, 2.357], [8.879, 6.77, 7.139], [5.736, 5.402, 4.309], [8.246, 7.157, 4.033], [0.221, 2.1, 1.597], [0.75, 5.082, 4.304], [6.825, 5.163, 1.99], [1.276, 0.739, 7.682], [0.591, 8.295, 9.088], [5.726, 3.709, 9.954]], "N": [[4.033, 5.338, 4.866], [7.151, 10.027, 6.737], [2.083, 8.636, 2.021], [5.763, 6.528, 6.758], [8.248, 7.892, 5.729], [0.854, 8.978, 4.653], [4.231, 0.311, 5.578], [2.94, 6.866, 6.797], [3.382, 0.297, 3.292], [6.783, 4.277, 5.32], [6.567, 7.964, 0.376], [0.634, 2.41, 7.889], [4.026, 8.132, 4.385], [4.247, 3.6, 7.013], [8.296, 8.564, 2.667], [7.858, 10.256, 9.297], [4.098, 2.899, 9.66], [8.809, 4.914, 7.037], [0.764, 0.713, 2.672], [1.307, 3.128, 0.26], [0.482, 4.081, 2.601], [9.24, 5.473, 4.233], [0.296, 7.352, 7.376], [1.352, 1.236, 5.39], [6.664, 6.547, 3.234], [9.429, 8.524, 10.286], [8.934, 0.152, 4.502], [3.168, 3.299, 1.82], [1.589, 4.405, 5.839], [3.529, 2.804, 4.42], [7.936, 3.669, 2.406], [6.142, 9.631, 3.484]], "O": [[5.935, 5.311, 0.427], [4.849, 8.708, 7.698], [2.662, 0.771, 0.678], [8.695, 5.879, 1.491], [9.976, 9.818, 6.749], [9.691, 1.306, 0.372], [2.016, 9.45, 7.167], [5.318, 4.461, 2.804], [7.895, 0.942, 2.173], [2.04, 7.781, 9.842], [5.604, 1.335, 8.137], [7.748, 7.635, 8.306], [8.071, 2.16, 7.758], [6.749, 2.583, 0.348], [9.472, 3.075, 5.21], [2.113, 5.869, 1.26], [9.289, 3.855, 9.457], [1.213, 4.98, 8.744], [4.22, 7.332, 1.131], [0.492, 10.129, 9.058], [0.147, 7.133, 2.633], [3.102, 1.061, 7.965], [6.648, 4.166, 8.465], [5.576, 2.028, 2.603], [4.484, 6.512, 9.115], [1.828, 6.586, 4.258]], "Si": [[4.412, 7.079, 7.587], [8.542, 9.637, 5.904], [7.741, 8.557, 9.67], [4.567, 9.692, 4.181], [3.339, 4.014, 5.607], [2.961, 2.375, 0.393], [2.595, 7.412, 0.922], [9.456, 10.367, 9.927], [3.373, 6.845, 5.102], [8.445, 4.334, 5.407], [4.414, 3.11, 2.98], [1.313, 7.939, 3.393], [7.788, 10.109, 3.251], [0.306, 0.292, 4.286], [7.142, 0.812, 7.972], [0.522, 3.559, 9.099], [1.82, 4.309, 1.505], [3.041, 1.198, 4.722], [8.263, 3.74, 8.197], [2.257, 10.377, 2.106], [5.343, 6.829, 0.059], [7.05, 2.294, 1.904], [0.791, 8.699, 6.357], [9.221, 4.713, 2.593], [4.242, 2.276, 8.084]]}}, "run_times": ["melt and quench on the learned potential PET-MAD-S 1.6 (with VASP's single points, to correct its pressure), 6 runs (99 to 104 atoms): 4,591 to 7,892 s each on 4 vCPUs (AMD EPYC).", "r²SCAN+rVV10 relaxation in VASP, 6 runs (99 to 104 atoms): 277 to 542 s each on 16 vCPUs (AMD EPYC).", "r²SCAN response to a field in VASP, 4 runs (99 to 104 atoms): 508 to 886 s each on 16 vCPUs (AMD EPYC, Intel Xeon).", "r²SCAN+rVV10 force constants in VASP, 4 runs (99 to 104 atoms): 396 to 541 s each on 16 vCPUs (AMD EPYC, Intel Xeon).", "r²SCAN+rVV10 elastic constants in VASP, 5 runs (99 to 104 atoms): 618 to 875 s each on 16 vCPUs (AMD EPYC, Intel Xeon).", "HSE06 levels in VASP, 4 runs (99 to 104 atoms): 76 to 135 s each on 16 vCPUs (AMD EPYC, Intel Xeon).", "r²SCAN optical spectrum in VASP, 4 runs (99 to 104 atoms): 381 to 486 s each on 16 vCPUs (AMD EPYC).", "r²SCAN+rVV10 elastic constants in VASP, with no result: 495 s on 16 vCPUs (AMD EPYC)."]}